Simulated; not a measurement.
{"formula": "Ag2MgCl5", "space_group": "C2/m", "property": "magnetic ground state among collinear orders", "method": {"name": "r²SCAN+rVV10", "program": "dft", "known_error": "On oxides and halides that come out as metals without a U in our tests, it told rightly whether a magnet has a net moment or is an antiferromagnet in 25 of 44, and gave moments to 32 of 38 that have no magnetic order. Its competing phases and elements may have used any of our builds. Put on one zero, their energies agreed within 0.13 meV per atom in nine of ten, but about one magnetic run in fifty ended in another state."}, "caution": "Some of these results are doubtful; see the notes after them.", "structure": {"cell": {"a": 9.634, "b": 8.669, "c": 5.042, "beta": 118.18}, "sites": [["Ag", "4e", 0.25, 0.25, 0], ["Mg", "2c", 0, 0, 0.5], ["Cl", "2a", 0, 0, 0], ["Cl", "4h", 0, 0.2829, 0.5], ["Cl", "4i", 0.2913, 0, 0.797]], "relaxed_in": "r²SCAN+rVV10", "starting_structure": "a calculated one from the Alexandria database"}, "values": {"magnetic_order": "none", "kind_of_order_is_decided_in_this_method": true, "net_moment_μB_per_formula_unit": 0.0}, "ground_state": {"method": "r²SCAN+rVV10", "program": "dft", "energy_above_hull_meV_per_atom": 70}, "notes_on_the_results": {"notes": ["The crystal's relaxation began in space group Cm with 8 atoms in the primitive cell, and ended within 0.03 Å of the higher symmetry of space group C2/m.", "No lower state came from starting with parallel or opposed spins.", "By the formula's charges, there are holes on its Ag or its anions, which r²SCAN+rVV10 may spread too far. So the real crystal may have moments or a gap, as most other salts with such holes do in our calculations."]}}